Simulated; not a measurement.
{"formula": "CaPdSn3", "space_group": "I4mm", "property": "relaxed structure and formation energy", "method": {"name": "r²SCAN", "program": "dft", "known_error": "On alloys and other crystals with few anions or none in our tests, it missed measured formation enthalpies by 0.05 eV per atom and volumes by 1.5% on average. Its competing phases and elements may have used any of our builds. Put on one zero, their energies agreed within 0.13 meV per atom in nine of ten, but about one magnetic run in fifty ended in another state."}, "notes": ["A learned potential took the relaxation's first steps, and DFT finished it. No distortion of lower symmetry was looked for, except any that an order of spins or orbitals brings, so the crystal may be unstable against one.", "The values with spin–orbit coupling rest on a further run, with no atom moved. All the others leave it out.", "The hull is built from a list of measured and predicted phases of these elements, in the same method. Most of those were relaxed by a learned potential and then loosely by DFT, which in a few left the potential's cell as it was.", "In our tests the cohesive energies of 22 transition metals missed by 0.4 eV per atom on average, and a compound carries its elements' errors in proportion.", "The states at the Fermi level are averaged over about 0.1 eV.", "A label such as Sn1 counts that element's sites, in the structure's order.", "The formation energy is relative to fcc Ca, fcc Pd (ferromagnetic in r²SCAN, unlike the real metal; the moments lower that metal by about 10 meV per Pd atom) and grey Sn.", "Our list of phases has no other structure of this formula, so none was compared.", "r²SCAN puts grey tin, the reference for Sn, about 0.1 eV per atom too far below white tin, the metal (against the real difference in Mehl et al., arXiv:2010.07168). So a metal's formation energy can be about 0.1 eV too high for each Sn atom, as our fit to measured intermetallics also finds, with a wide scatter. That changes its energy above the hull only where elemental Sn is a competing phase."], "structure": {"cell": {"a": 4.703, "c": 11.547}, "sites": [["Ca", "2a", 0, 0, 0], ["Pd", "2a", 0, 0, 0.3684], ["Sn", "2a", 0, 0, 0.5914], ["Sn", "4b", 0, 0.5, 0.2574]], "relaxed_in": "r²SCAN", "before_relaxation": {"source": "a guess, made by putting other elements into another crystal's structure, and relaxing or resizing it with learned potentials", "space_group": "I4mm", "cell": {"a": 4.778, "c": 11.291}, "sites": [["Ca", "2a", 0, 0, 0], ["Pd", "2a", 0, 0, 0.3518], ["Sn", "2a", 0, 0, 0.5798], ["Sn", "4b", 0, 0.5, 0.2475]]}}, "values": {"formation_energy_eV_per_atom": -0.488, "energy_above_hull_meV_per_atom": 62, "cohesive_energy_eV_per_atom": 3.68, "band_gap_eV": 0.0, "states_at_fermi_level_per_eV_per_atom": 0.29, "unenhanced_sommerfeld_coefficient_mJ_per_K2_per_mol_of_atoms": 0.68, "density_g_per_cm3": 6.54, "volume_Å3_per_atom": 25.54, "magnetic_order": "none", "formation_energy_with_spin_orbit_eV_per_atom": -0.485, "band_gap_with_spin_orbit_eV": 0.0, "states_at_fermi_level_with_spin_orbit_per_eV_per_atom": 0.29, "dimensions_of_bonding": 3, "is_polar": true, "nearest_neighbours_Å": {"Pd–Sn": 2.58, "Ca–Sn": 3.49}, "neighbours": {"Ca": "12 Sn (4 at 3.49, 4 at 3.66 and 4 at 3.79 Å) and 4 Pd at 3.66 Å", "Pd": "5 Sn (1 at 2.58 and 4 at 2.68 Å) and 4 Ca at 3.66 Å", "Sn1": "1 Pd at 2.58 Å, 4 Sn at 3.03 Å and 4 Ca at 3.49 Å", "Sn2": "2 Pd at 2.68 Å (123° apart), 6 Sn (2 at 3.03 and 4 at 3.33 Å) and 4 Ca (2 at 3.66 and 2 at 3.79 Å) [distorted cuboctahedron]"}, "lowest_mixture_of_other_formulas": [{"formula": "Ca2Pd3Sn5", "space_group": "Cmc2_1", "share_of_atoms": 0.667, "formation_energy_eV_per_atom": -0.661, "structure_is_from": "Alexandria"}, {"formula": "CaSn2", "space_group": "R-3m", "share_of_atoms": 0.2, "formation_energy_eV_per_atom": -0.548, "structure_is_by_analogy": true}, {"formula": "Sn", "share_of_atoms": 0.133}], "energy_above_that_mixture_meV_per_atom": 62}, "notes_on_the_results": {"notes": ["No moments survive from a start with parallel spins.", "Its electrons could fill whole bands, but these overlap the next by at least 1.16 eV."]}, "run_times": {"relaxation_and_ground_state": ["The learned potential PET-MAD, first guess at the structure, which DFT may not use (5 atoms): 13 s on 4 vCPUs (AMD EPYC).", "r²SCAN single point, 4 runs (5 atoms): from 9 s (75 k-points, spin-polarised) to 14 s (864 k-points) on 4 vCPUs, summing to 43 s.", "r²SCAN relaxation (5 atoms, 288 k-points, 6 steps): 20 s on 4 vCPUs (AMD EPYC).", "r²SCAN relaxation (5 atoms, 864 k-points, 6 steps): 16 s on 16 vCPUs (AMD EPYC).", "r²SCAN single point with band energies (5 atoms, 400 k-points, bands at 153 k-points): 21 s on 4 vCPUs (AMD EPYC).", "r²SCAN single point with density of states (5 atoms, 147 k-points, 1,176-point k-mesh for the density of states): 13 s on 4 vCPUs (Intel Xeon).", "r²SCAN+SOC single point with density of states (5 atoms, 147 k-points, 1,176-point k-mesh for the density of states): 18 s on 16 vCPUs (AMD EPYC).", "Together these used 16 vCPU-minutes."]}}